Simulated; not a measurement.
{"formula": "Mg4IrPdGe2", "space_group": "P-6m2", "property": "orbital make-up of the electronic states", "method": {"name": "r²SCAN, with Löwdin's projections of the states", "program": "our DFT code", "known_error": "In our tests on 61 crystals, our DFT code and VASP agreed within 0.05 eV on a centre and 1 point on a share nine times in ten, but another choice of orbitals often changes a share by 10 to 60% of itself, and typically moves a centre by 0.1 eV, or by 0.3 for an early metal's d and 0.7 for a metal's p."}, "notes": ["Our DFT code projects the states on free atoms' orbitals, made orthogonal by Löwdin's method, and our own script averages over energy, so counts and shares are approximate.", "A shell's centre is the mean energy of the middle 80% of its filled states, over all its element's atoms, and its marks are the means around their 10% and 90% points. Its count includes its share of the bonds, so a formally empty shell has one too.", "Energies are from the Fermi level, and states are counted down to −12 eV, or −17 for Ge 4s and Ge 4p. A shell may have gaps between its marks, so its centre is a mean and needn't be a level. Weight in a distant band can pull a mark far out, and the centre too.", "Densities of states are of both spins, and are converged to about 5%, except beside narrow peaks and in dips. Those at the Fermi level are averaged over about 0.1 eV, so beside a steep edge they take in its tail.", "The rest of the states lies in shells that aren't named, such as most elements' outer s, or in no orbital, as between the atoms. Most metals' empty p shells aren't projected on, so their neighbours' counts and shares take in part of that weight.", "These states are calculated without spin–orbit coupling, which would split Ir 5d."], "structure": {"cell": {"a": 4.328, "c": 8.626}, "sites": [["Mg", "2g", 0, 0, 0.3297], ["Mg", "2h", "1/3", "2/3", 0.1615], ["Ir", "1a", 0, 0, 0], ["Pd", "1d", "1/3", "2/3", 0.5], ["Ge", "1e", "2/3", "1/3", 0], ["Ge", "1f", "2/3", "1/3", 0.5]], "relaxed_in": "r²SCAN", "starting_structure": "a calculated one from the Open Quantum Materials Database"}, "values": {"filled_shells": {"Ir 5d": {"electrons_per_atom": 8.4, "centre_eV": -3.01, "lower_mark_eV": -4.9, "upper_mark_eV": -1.4}, "Pd 4d": {"electrons_per_atom": 9.5, "centre_eV": -4.09, "lower_mark_eV": -5.4, "upper_mark_eV": -2.5}, "Ge 4s": {"electrons_per_atom": 1.6, "centre_eV": -9.28, "lower_mark_eV": -10.6, "upper_mark_eV": -3.6}, "Ge 4p": {"electrons_per_atom": 3.6, "centre_eV": -3.55, "lower_mark_eV": -6.0, "upper_mark_eV": -0.8}}, "states_at_the_fermi_level_per_eV_per_atom": 0.17, "mean_states_per_eV_per_atom_in_ranges_from_the_fermi_level": {"−1.5 to 0 eV": 0.36, "−0.3 to 0 eV": 0.17, "0 to 0.3 eV": 0.17, "0 to 1.5 eV": 0.22}, "shares_at_the_fermi_level_percent": {"Ge 4p": 41, "Ir 5d": 18, "Pd 4d": 8, "Ge 4s": 5, "the rest": 28}, "states_at_the_fermi_level_per_eV_per_atom_of_its_element": {"Ir 5d": 0.24, "Pd 4d": 0.11, "Ge 4s": 0.034, "Ge 4p": 0.27}}, "ground_state": {"method": "r²SCAN", "program": "our DFT code", "energy_above_hull_meV_per_atom": 22, "magnetic_order": "none"}, "notes_on_the_results": {"notes": ["Within 1.5 eV of the Fermi level the density of states, per eV and atom and averaged over about 0.1 eV, is highest (0.55) at −1.10 eV. Within 1.5 eV of the Fermi level it is lowest (0.16) at −0.30 eV."]}, "run_times": {"this_property": ["Our DFT code, r²SCAN single point with density of states (8 atoms, 400 k-points, 2,592-point k-mesh for the density of states): 66 s on 4 vCPUs (AMD EPYC)."]}}